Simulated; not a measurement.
{"formula": "W3MoSe8", "space_group": "P-6m2", "property": "piezoelectric response", "method": {"name": "r²SCAN+rVV10, from the Berry phases and stresses of strained cells, the Born charges and the vibrations at Γ, at 0 K, with the response to a field in r²SCAN", "program": "dft", "known_error": "In our tests of r²SCAN on three crystals like wurtzite, d₃₃ was 2 to 20% from the measured one, and a soft crystal's coefficients, or those whose electrons' and atoms' parts largely cancel, can be much further off."}, "notes": ["The coefficients are the independent ones of one domain, in Voigt's notation, with x along a and y in the plane of a and b. e is for a held strain, and d for a free crystal.", "The values leave out spin–orbit coupling."], "caution": "Some of these results are doubtful; see the notes after them.", "values": {"largest_longitudinal_e_C_per_m2": 0.04, "largest_longitudinal_d_pC_per_N": 0.3, "largest_shear_d_pC_per_N": 0.6, "size_of_hydrostatic_d_pC_per_N": 0.0, "largest_longitudinal_g_mV_m_per_N": 2.1, "largest_thickness_coupling_k2_percent": 0.0, "largest_shear_thickness_coupling_k2_percent": 0.0, "largest_clamped_film_e31f_C_per_m2": 0.05, "largest_harvesting_figure_GPa": 0.0, "e_C_per_m2": {"e22": -0.04}, "d_pC_per_N": {"d22": -0.3}, "elastic_constants_GPa": {"C11": 199, "C12": 43.4, "C13": 11.1, "C33": 48.3, "C44": 16.1}}, "structure": {"cell": {"a": 3.301, "c": 26.271}, "sites": [["W", "1a", 0, 0, 0], ["W", "2h", "1/3", "2/3", 0.2502], ["Mo", "1b", 0, 0, 0.5], ["Se", "2g", 0, 0, 0.1869], ["Se", "2g", 0, 0, 0.3136], ["Se", "2h", "1/3", "2/3", 0.0634], ["Se", "2h", "1/3", "2/3", 0.4369]], "relaxed_in": "r²SCAN+rVV10", "starting_structure": "an ordered model of a disordered alloy, made by putting other elements into a structure from the Materials Project or the Crystallography Open Database and relaxing it with the learned potential PET-OMat"}, "ground_state": {"method": "r²SCAN+rVV10", "program": "dft", "energy_above_hull_meV_per_atom": 1, "magnetic_order": "none"}, "notes_on_the_results": {"notes": ["The longitudinal e is largest in size along the lattice's [1 −1 0], at −0.04 C/m². Of that, −0.03 comes from the electrons with the atoms held, and −0.01 from the atoms' shifts.", "A plate's most nearly longitudinal thickness vibration has a coupling k² of under 0.1%, however the plate is cut. A shear thickness vibration's k² is under 0.1% in any cut.", "In a film that its substrate holds in the plane, the transverse coefficient e₃₁,f, which is the charge on its faces for a stretch in the plane, is up to 0.05 C/m² in size, with the film's normal along the lattice's [1 −1 0]. With that normal, e₃₁,f is +0.05 C/m² for a stretch along (x, y, z) = (0.50, 0.87, 0.00), against 0.00 for one across that. Of the +0.05, +0.04 comes from the electrons with the atoms held, and +0.01 from the atoms' shifts. The harvesting figure e₃₁,f²/ε is under 0.1 GPa.", "In size, the largest longitudinal d is 0.3 pC/N, along the lattice's [1 −1 0]. The largest voltage coefficient g of a plate with electrodes on its faces, which is d over the free crystal's permittivity, both along its normal, is 2.1 mV m/N, along the lattice's [1 −1 0]. The largest shear coefficient of any cut is 0.6 pC/N in size, with the field along a, and the shear in a plane that contains the field. The crystal isn't polar, so an equal pressure on all sides gives no polarisation.", "No total e here reaches 0.1 C/m², and two programs' values can differ by 0.02 C/m², so e and the figures that follow from it are rough.", "The lowest vibration at Γ, at 15 cm⁻¹, is too near zero to tell whether the crystal would distort.", "The remaining notes are on the crystal's structure and ground state.", "At its size, the gap in r²SCAN+rVV10 is typically 20 to 40% too narrow, by our tests, and can be under half the real one."]}, "run_times": {"this_property": ["r²SCAN+rVV10 finite-difference Γ-point phonons with their ground state (12 atoms, 200 k-points): 2.8 min on 16 vCPUs (AMD EPYC).", "r²SCAN DFPT permittivity and Born charges with their ground state (12 atoms, 200 k-points, 200-point k-mesh for the density and further k-points of its own for the field's response): 48 s on 16 vCPUs (AMD EPYC).", "r²SCAN+rVV10 single point with Berry-phase polarisation, 3 runs (12 atoms, 200 k-points): 1.9 to 3.0 min each on 4 vCPUs, summing to 6.7 min.", "r²SCAN+rVV10 single point with Berry-phase polarisation, 2 runs (12 atoms, 200 k-points): 43 to 71 s each on 16 vCPUs (AMD EPYC).", "Together these used 1.9 vCPU-hours."]}}